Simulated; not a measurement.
{"formula": "TiRh3Ga2", "space_group": "P4/mmm", "property": "plasma frequency and Fermi velocity", "method": {"name": "r²SCAN", "program": "The DFT code and BoltzTraP2 26.3.1", "known_error": "In our tests on 28 metals, its plasma frequencies missed the measured ones by 13% in the median and were mostly too high, most of all in the magnets Fe and FeSn, at 1.7 and 2.6 times the measured."}, "notes": ["BoltzTraP2 interpolated the bands from 576 irreducible k-points. The sums over the Fermi surface are at 300 K, without spin–orbit coupling. The plasma frequency is Drude's, unscreened. All electrons are taken to have one mean free path λ, which isn't calculated. Correlations that make electrons heavier are left out."], "caution": "The crystal's structure or ground state is in some doubt; see the notes after the results.", "structure": {"cell": {"a": 2.926, "c": 9.768}, "sites": [["Ti", "1a", 0, 0, 0], ["Rh", "1d", 0.5, 0.5, 0.5], ["Rh", "2h", 0.5, 0.5, 0.1779], ["Ga", "2g", 0, 0, 0.338]], "relaxed_in": "r²SCAN", "starting_structure": "a calculated one from the Alexandria database"}, "values": {"plasma_frequency_eV": 4.48, "rms_fermi_velocity_1e5_m_per_s": 4.91, "resistivity_times_mean_free_path_1e-16_ohm_m2": 13.7, "lowest_plasma_frequency_eV": 4.06, "highest_plasma_frequency_eV": 5.21, "resistivity_times_mean_free_path_along_best_axis_1e-16_ohm_m2": 10.6, "resistivity_times_mean_free_path_along_worst_axis_1e-16_ohm_m2": 16.0}, "ground_state": {"method": "r²SCAN", "program": "dft", "energy_above_hull_meV_per_atom": 92, "magnetic_order": "none"}, "notes_on_the_results": {"notes": ["The plasma frequency is 4.06 eV in the ab plane and 5.21 along c, with a root mean square of 4.48. On their own k-mesh, these sums have 0.44 states per eV and atom at the Fermi level.", "The resistivity times λ is 16.0 × 10⁻¹⁶ Ω m² in the ab plane and 10.6 along c, with a harmonic mean of 13.7.", "The remaining notes are on the crystal's structure and ground state.", "Started from a learned potential's guess instead, DFT relaxes the crystal into another form, with space group P4/mmm and 13.98 Å³ per atom, which is 10 meV per atom lower, and which the energy above the hull doesn't count."]}, "run_times": {"this_property": ["r²SCAN single point with band energies, 4 runs (6 atoms, 512 k-points): from 7 s (bands at 98 k-points) to 22 s (bands at 320 k-points) on 4 vCPUs, summing to 49 s.", "r²SCAN single point with band energies (6 atoms, 512 k-points, bands at 576 k-points): 5 s on 16 vCPUs (AMD EPYC).", "BoltzTraP2, band interpolation and Boltzmann transport, 3 runs (6 atoms, 7 bands): from 7 s (234 irreducible k-points) to 10 s (576 irreducible k-points) on 4 vCPUs (Intel Xeon), summing to 26 s.", "Together these used 6.3 vCPU-minutes."]}}